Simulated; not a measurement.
{"material": "amorphous Si₀.₇La₀.₃O₁.₈₅ on monolayer WS₂", "family": "amorphous insulators on monolayer channels", "design": {"channel": "WS2", "host": "Si", "guest": "La", "share": 0.3, "nitrogen": 0}, "what": "one periodic stack of amorphous Si₀.₇La₀.₃O₁.₈₅ and monolayer WS₂, with two interfaces", "formula": "La12W12H8O78S24Si28", "method": "A stack is periodic, with one perfect trigonal prismatic sheet of 12 formula units between the two faces of a film of the insulator. The film was melted and quenched alone by the learned potential PET-MAD, with every mass set to 25 u, and four hydrogens on each face, which extra anions balance (two H₂O in an oxide). Restraints kept it within 21 Å, the anions apart, and each hydrogen on an anion near its face. That potential, with D3's dispersion, laid the sheet on the film and set the stack's height. Then r²SCAN+rVV10 relaxed its atoms for up to about eight steps at Γ, and r²SCAN at one other k-point lined up the sheet and the film's middle by the potentials at their atoms. The insulator's edges are medians over 6 cells of the glass alone, which PET-MAD quenched and r²SCAN relaxed. They are from PBE0 with 1/ε∞ of exact exchange, in one snapshot of PET-MAD's zero-point and 300 K vibrations. The sheet is cut from the 2H crystal, as r²SCAN+rVV10 relaxes that. Its edges are the free sheet's in HSE06, each moved as spin–orbit coupling moves r²SCAN's. The code is our DFT code, but for the crystal, the spin–orbit shifts and the glass's ε∞, which are VASP's.", "check_against_measurements": {"summary": "This method failed its check, against 20 barriers for holes by photoemission on MoS₂ and WS₂ of one or more layers. A change of insulator was 1.31 eV off (root mean square), where 0.5 was allowed and predicting no change gives 1.28. The values were 1.0 eV off, and the worst, one each of TiO₂ and ZnO, 2.5 eV. Three changes of channel on silica were 0.95 eV off, against 0.57. Six conduction edges by internal photoemission were from 0.4 eV too low to 1.4 eV too high. These figures are from before hydrogen was tethered to the anions in the melt. The channel's gap, which the barrier for electrons subtracts, is unchecked, as are the density, the permittivity and the bonds.", "properties": {}}, "caveats": ["The barriers rest on the dipoles of the film's faces, which the potential and the assumed amount of hydrogen set, and the standard errors leave that out. The potential feels no long-range field, and nothing keeps a film unpolarised. So a stack's barriers are for the film's middle, between faces whose own can differ by 2 eV. An insulator that is grown on a sheet may meet it quite differently, and its screening of the sheet's gap isn't included.", "A stack has a gap if r²SCAN gives it over 0.3 eV at its one k-point. The others are averaged in, and the mean is unsound if they are the majority.", "By our own rule, a cell is partly crystallised if its cations' strongest Bragg peak is over half a perfect crystal's. Glassy ones have 0.15 to 0.4 of it, and some lie between.", "The hybrid's gaps of these glasses can miss those of real films by about 2 eV either way. Silica's is 9.9 eV against a measured 8.9 (Afanas'ev and Stesmans, 2000).", "The quick quench leaves defects in some films, such as molecules of water, or silicon with under four anions."], "against_photoemission": "This very pair wasn't compared. In the check's SiO₂ on monolayer WS₂, the barrier for holes is 0.97 eV above one group's measured value. In the check's SiO₂ on multilayer WS₂, the insulator's conduction edge over the channel's valence edge is 0.59 eV above one group's measured value, and the barrier for holes is 0.85 eV above one group's measured value. This design may miss by another amount.", "this_stack": {"electron_barrier_ev": 2.857, "hole_barrier_ev": 2.953, "r2scan_gap_at_one_k_point_ev": 2.472}, "mean_of_all_stacks": {"electron_barrier_ev": 2.603, "hole_barrier_ev": 3.208, "percent_with_a_gap": 100.0}, "partly_crystallised": false, "strongest_bragg_peak_of_the_cations": 0.213, "closest_pair_across_without_hydrogen": {"atoms": "S–O", "angstrom": 3.07}, "hydrogens_on_no_anion": 0, "oxygens_with_two_or_more_hydrogens": 0, "silicons_with_under_four_anions": 0, "quench_ps": 15.0, "structure_from_learned_potential": {"lattice_angstrom": [[10.97, 0.0, 0.0], [-5.485, 9.5, 0.0], [0.0, 0.0, 27.055]], "sites_fractional": [["W", 0.157, 0.6577, 0.046], ["S", 0.8222, 0.3228, 0.9884], ["S", 0.825, 0.3266, 0.1042], ["W", 0.3238, 0.9911, 0.0466], ["S", 0.9906, 0.658, 0.9881], ["S", 0.9895, 0.6565, 0.103], ["W", 0.1565, 0.1572, 0.046], ["S", 0.823, 0.8247, 0.9891], ["S", 0.8245, 0.8228, 0.1046], ["W", 0.3235, 0.491, 0.046], ["S", 0.9891, 0.1565, 0.9888], ["S", 0.9921, 0.1595, 0.1044], ["W", 0.489, 0.8232, 0.0475], ["S", 0.1576, 0.4913, 0.9883], ["S", 0.1572, 0.4916, 0.1036], ["W", 0.4904, 0.3241, 0.0464], ["S", 0.1573, 0.9907, 0.9884], ["S", 0.1562, 0.9907, 0.1039], ["W", 0.6568, 0.6575, 0.0467], ["S", 0.3243, 0.3246, 0.9884], ["S", 0.323, 0.3241, 0.1035], ["W", 0.8255, 0.9911, 0.0477], ["S", 0.491, 0.659, 0.989], ["S", 0.4893, 0.6561, 0.1043], ["W", 0.6568, 0.1594, 0.0476], ["S", 0.3253, 0.8249, 0.9889], ["S", 0.3217, 0.8235, 0.1044], ["W", 0.823, 0.4905, 0.0456], ["S", 0.4909, 0.1577, 0.9892], ["S", 0.4892, 0.1585, 0.1047], ["W", 0.9904, 0.8242, 0.0461], ["S", 0.6559, 0.4913, 0.9885], ["S", 0.6572, 0.4909, 0.1039], ["W", 0.9901, 0.3242, 0.0461], ["S", 0.6579, 0.9918, 0.9922], ["S", 0.6568, 0.9908, 0.1052], ["O", 0.163, 0.4478, 0.3056], ["La", 0.7253, 0.9317, 0.7502], ["O", 0.347, 0.5199, 0.7794], ["O", 0.314, 0.7092, 0.3393], ["La", 0.1046, 0.6337, 0.5777], ["Si", 0.7261, 0.529, 0.4972], ["Si", 0.2918, 0.5836, 0.7338], ["La", 0.7387, 0.5406, 0.7944], ["O", 0.3246, 0.641, 0.5742], ["O", 0.1534, 0.6475, 0.2585], ["O", 0.7465, 0.8735, 0.4843], ["O", 0.3949, 0.6262, 0.2599], ["O", 0.085, 0.6605, 0.4784], ["Si", 0.4128, 0.8912, 0.7563], ["O", 0.3001, 0.2857, 0.4659], ["Si", 0.2608, 0.6142, 0.2909], ["O", 0.6598, 0.2707, 0.6731], ["O", 0.0089, 0.8644, 0.4848], ["Si", 0.567, 0.2577, 0.3584], ["Si", 0.2981, 0.9438, 0.6162], ["O", 0.4016, 0.4754, 0.54], ["O", 0.0536, 0.7762, 0.3989], ["O", 0.5077, 0.446, 0.832], ["O", 0.4602, 0.2918, 0.3884], ["Si", 0.7399, 0.7999, 0.5371], ["Si", 0.7409, 0.5485, 0.3031], ["O", 0.6265, 0.6912, 0.789], ["O", 0.5162, 0.3835, 0.6427], ["O", 0.5079, 0.8968, 0.8052], ["O", 0.9015, 0.5282, 0.6294], ["O", 0.0193, 0.4019, 0.5294], ["O", 0.2124, 0.2353, 0.6914], ["O", 0.4471, 0.6349, 0.8676], ["Si", 0.987, 0.8328, 0.737], ["Si", 0.5812, 0.0193, 0.8476], ["O", 0.7277, 0.1348, 0.8198], ["O", 0.3614, 0.0002, 0.7639], ["Si", 0.4216, 0.6339, 0.5312], ["O", 0.951, 0.9323, 0.3571], ["Si", 0.4183, 0.3561, 0.5092], ["Si", 0.868, 0.6272, 0.6632], ["La", 0.9125, 0.3942, 0.4594], ["O", 0.8364, 0.5944, 0.4505], ["O", 0.7494, 0.659, 0.5307], ["O", 0.6182, 0.9276, 0.8861], ["O", 0.565, 0.4428, 0.4786], ["La", 0.1153, 0.2685, 0.7785], ["O", 0.0671, 0.8075, 0.304], ["O", 0.579, 0.7457, 0.5559], ["Si", 0.8588, 0.8841, 0.6428], ["O", 0.1882, 0.1597, 0.8402], ["O", 0.6702, 0.9662, 0.4021], ["O", 0.6572, 0.2186, 0.3983], ["O", 0.2941, 0.7255, 0.7515], ["O", 0.5284, 0.3373, 0.7448], ["O", 0.8689, 0.5736, 0.2654], ["O", 0.8354, 0.2267, 0.5974], ["O", 0.485, 0.1176, 0.3249], ["O", 0.7865, 0.3855, 0.8598], ["O", 0.5287, 0.9274, 0.7128], ["O", 0.0261, 0.2108, 0.3529], ["O", 0.8161, 0.6646, 0.3465], ["O", 0.8274, 0.7235, 0.6297], ["La", 0.497, 0.828, 0.6341], ["O", 0.7391, 0.53, 0.7013], ["O", 0.4004, 0.6652, 0.4762], ["O", 0.3878, 0.6092, 0.6845], ["O", 0.031, 0.0026, 0.6409], ["O", 0.0033, 0.7255, 0.6986], ["O", 0.9078, 0.1549, 0.7351], ["O", 0.4961, 0.0919, 0.8658], ["O", 0.6787, 0.394, 0.328], ["O", 0.9351, 0.766, 0.7898], ["Si", 0.9733, 0.7973, 0.3514], ["O", 0.1858, 0.896, 0.5709], ["O", 0.9439, 0.0792, 0.4352], ["Si", 0.606, 0.065, 0.4252], ["Si", 0.1644, 0.0749, 0.68], ["Si", 0.3142, 0.277, 0.4063], ["O", 0.7319, 0.9143, 0.6547], ["Si", 0.9978, 0.3059, 0.579], ["La", 0.1122, 0.0439, 0.5415], ["Si", 0.5198, 0.597, 0.2414], ["O", 0.1844, 0.1207, 0.394], ["O", 0.1223, 0.9935, 0.7333], ["Si", 0.999, 0.7343, 0.4566], ["La", 0.6205, 0.254, 0.5892], ["O", 0.7337, 0.118, 0.4707], ["Si", 0.1383, 0.3803, 0.3598], ["O", 0.4452, 0.9766, 0.4369], ["O", 0.4617, 0.0147, 0.5984], ["O", 0.1351, 0.4551, 0.7251], ["O", 0.6398, 0.7393, 0.214], ["O", 0.0873, 0.4227, 0.6224], ["Si", 0.5958, 0.3696, 0.6908], ["Si", 0.0362, 0.6963, 0.2585], ["O", 0.4498, 0.4555, 0.2075], ["La", 0.3057, 0.4096, 0.6313], ["Si", 0.4847, 0.5777, 0.818], ["La", 0.4042, 0.1872, 0.8122], ["La", 0.2928, 0.7346, 0.4191], ["La", 0.901, 0.3313, 0.6891], ["O", 0.8562, 0.9117, 0.5741], ["O", 0.0906, 0.2293, 0.5714], ["Si", 0.8435, 0.3063, 0.8195], ["O", 0.088, 0.454, 0.4004], ["O", 0.0555, 0.7755, 0.2062], ["O", 0.2863, 0.3919, 0.3794], ["O", 0.2856, 0.0601, 0.6506], ["O", 0.8656, 0.8536, 0.7089], ["Si", 0.0245, 0.0835, 0.3834], ["Si", 0.7783, 0.0014, 0.449], ["O", 0.6124, 0.564, 0.2812], ["O", 0.8292, 0.3806, 0.7701], ["O", 0.2618, 0.7958, 0.641], ["O", 0.7633, 0.4202, 0.5229], ["O", 0.9928, 0.3251, 0.8321], ["O", 0.3962, 0.2354, 0.5467], ["H", 0.4195, 0.1109, 0.3001], ["H", 0.607, 0.7922, 0.1955], ["H", 0.3709, 0.4369, 0.1869], ["H", 0.9779, 0.7871, 0.1959], ["H", 0.7886, 0.3697, 0.8949], ["H", 0.6467, 0.9615, 0.9196], ["H", 0.4985, 0.7353, 0.8738], ["H", 0.1601, 0.1513, 0.8743]]}, "structure_after_r2scan": {"lattice_angstrom": [[10.97, 0.0, 0.0], [-5.485, 9.5, 0.0], [0.0, 0.0, 27.055]], "sites_fractional": [["W", 0.1495, 0.7, 0.0368], ["S", 0.8148, 0.365, 0.9791], ["S", 0.8171, 0.3681, 0.0952], ["W", 0.3163, 0.0333, 0.0373], ["S", 0.9829, 0.7, 0.9786], ["S", 0.9821, 0.699, 0.0943], ["W", 0.1494, 0.1997, 0.037], ["S", 0.8163, 0.8669, 0.9797], ["S", 0.8171, 0.866, 0.0955], ["W", 0.316, 0.5334, 0.037], ["S", 0.9822, 0.1988, 0.9793], ["S", 0.984, 0.2009, 0.0953], ["W", 0.4817, 0.8661, 0.038], ["S", 0.1496, 0.533, 0.9788], ["S", 0.1493, 0.5335, 0.095], ["W", 0.4828, 0.3669, 0.0375], ["S", 0.1502, 0.0334, 0.9787], ["S", 0.1493, 0.0329, 0.0951], ["W", 0.6495, 0.6999, 0.0375], ["S", 0.3165, 0.3669, 0.979], ["S", 0.3153, 0.3665, 0.095], ["W", 0.8168, 0.0333, 0.0381], ["S", 0.4833, 0.7016, 0.9799], ["S", 0.4821, 0.6991, 0.0956], ["W", 0.6488, 0.2005, 0.0381], ["S", 0.3169, 0.8671, 0.9791], ["S", 0.3144, 0.8659, 0.0955], ["W", 0.8156, 0.5332, 0.0366], ["S", 0.4831, 0.2009, 0.9796], ["S", 0.4818, 0.2001, 0.0958], ["W", 0.9833, 0.8665, 0.0369], ["S", 0.6484, 0.5336, 0.9789], ["S", 0.6502, 0.5334, 0.0954], ["W", 0.9829, 0.3665, 0.037], ["S", 0.6488, 0.0336, 0.9812], ["S", 0.6491, 0.0331, 0.0961], ["O", 0.1656, 0.4475, 0.309], ["La", 0.7275, 0.9114, 0.754], ["O", 0.3514, 0.501, 0.7833], ["O", 0.3125, 0.7106, 0.3426], ["La", 0.1044, 0.6215, 0.5822], ["Si", 0.7264, 0.5209, 0.4988], ["Si", 0.2931, 0.5636, 0.7382], ["La", 0.7485, 0.5297, 0.7966], ["O", 0.3246, 0.6281, 0.5787], ["O", 0.153, 0.6448, 0.2616], ["O", 0.7471, 0.8702, 0.4878], ["O", 0.3974, 0.6272, 0.2641], ["O", 0.0853, 0.6565, 0.4798], ["Si", 0.4118, 0.8675, 0.7638], ["O", 0.3011, 0.2796, 0.4678], ["Si", 0.2615, 0.6141, 0.2945], ["O", 0.6633, 0.2534, 0.6763], ["O", 0.0054, 0.857, 0.4864], ["Si", 0.5705, 0.2529, 0.3605], ["Si", 0.3032, 0.9336, 0.6168], ["O", 0.4062, 0.4675, 0.5425], ["O", 0.05, 0.7713, 0.4], ["O", 0.5185, 0.4321, 0.8362], ["O", 0.4581, 0.2799, 0.3897], ["Si", 0.7394, 0.7925, 0.54], ["Si", 0.7389, 0.5431, 0.3045], ["O", 0.631, 0.6736, 0.7914], ["O", 0.5118, 0.3596, 0.6483], ["O", 0.5035, 0.8616, 0.812], ["O", 0.8945, 0.5069, 0.6316], ["O", 0.0225, 0.3926, 0.5319], ["O", 0.2101, 0.2187, 0.6938], ["O", 0.4526, 0.618, 0.8705], ["Si", 0.9922, 0.8162, 0.7387], ["Si", 0.5915, 0.991, 0.8508], ["O", 0.709, 0.1139, 0.8133], ["O", 0.3659, 0.9797, 0.7752], ["Si", 0.4223, 0.6249, 0.5352], ["O", 0.9487, 0.9293, 0.359], ["Si", 0.4199, 0.3469, 0.5111], ["Si", 0.8629, 0.6066, 0.666], ["La", 0.9167, 0.3892, 0.4623], ["O", 0.8357, 0.5869, 0.4518], ["O", 0.7449, 0.65, 0.5316], ["O", 0.6728, 0.9175, 0.8788], ["O", 0.5659, 0.4305, 0.4799], ["La", 0.1182, 0.2489, 0.7841], ["O", 0.0637, 0.8051, 0.3049], ["O", 0.5792, 0.7389, 0.5594], ["Si", 0.8599, 0.8683, 0.6457], ["O", 0.2067, 0.1404, 0.8411], ["O", 0.6726, 0.9636, 0.4052], ["O", 0.6627, 0.2172, 0.4009], ["O", 0.2905, 0.7033, 0.756], ["O", 0.533, 0.3118, 0.7507], ["O", 0.8677, 0.5695, 0.2671], ["O", 0.8394, 0.2123, 0.5989], ["O", 0.4957, 0.1171, 0.3246], ["O", 0.7655, 0.3536, 0.8574], ["O", 0.5267, 0.9071, 0.7195], ["O", 0.0277, 0.2091, 0.3556], ["O", 0.8125, 0.6621, 0.3472], ["O", 0.828, 0.7071, 0.6322], ["La", 0.496, 0.8138, 0.6397], ["O", 0.7335, 0.5119, 0.7043], ["O", 0.3995, 0.6585, 0.4805], ["O", 0.3884, 0.5925, 0.6884], ["O", 0.0321, 0.9876, 0.6425], ["O", 0.999, 0.7007, 0.7016], ["O", 0.9137, 0.1355, 0.7398], ["O", 0.5098, 0.0543, 0.8789], ["O", 0.6808, 0.391, 0.3307], ["O", 0.942, 0.7573, 0.7926], ["Si", 0.9701, 0.7937, 0.3527], ["O", 0.1937, 0.8828, 0.5704], ["O", 0.9447, 0.0761, 0.4378], ["Si", 0.6094, 0.0635, 0.4279], ["Si", 0.1667, 0.0599, 0.6812], ["Si", 0.3149, 0.2703, 0.4083], ["O", 0.7322, 0.8975, 0.6586], ["Si", 0.0021, 0.2951, 0.5811], ["La", 0.1148, 0.0314, 0.5454], ["Si", 0.5175, 0.5936, 0.2434], ["O", 0.1838, 0.1148, 0.3956], ["O", 0.1315, 0.9718, 0.7325], ["Si", 0.997, 0.728, 0.4579], ["La", 0.6262, 0.245, 0.5924], ["O", 0.7352, 0.1148, 0.474], ["Si", 0.1422, 0.3778, 0.3628], ["O", 0.4481, 0.9755, 0.4391], ["O", 0.4676, 0.0026, 0.6005], ["O", 0.1373, 0.4327, 0.7298], ["O", 0.638, 0.7355, 0.216], ["O", 0.0894, 0.4104, 0.6253], ["Si", 0.5948, 0.3469, 0.6959], ["Si", 0.0348, 0.6922, 0.2602], ["O", 0.4451, 0.4563, 0.2077], ["La", 0.3094, 0.3944, 0.6344], ["Si", 0.4908, 0.5596, 0.821], ["La", 0.4312, 0.1717, 0.8235], ["La", 0.2949, 0.7313, 0.4238], ["La", 0.9055, 0.3088, 0.6916], ["O", 0.8567, 0.899, 0.5776], ["O", 0.0965, 0.2201, 0.5736], ["Si", 0.8355, 0.2815, 0.8186], ["O", 0.0947, 0.4525, 0.4038], ["O", 0.055, 0.7664, 0.2068], ["O", 0.2897, 0.3868, 0.3811], ["O", 0.2881, 0.0521, 0.6488], ["O", 0.8712, 0.8391, 0.7111], ["Si", 0.0243, 0.0801, 0.3857], ["Si", 0.7795, 0.9976, 0.4523], ["O", 0.6081, 0.5531, 0.2816], ["O", 0.8411, 0.3699, 0.7703], ["O", 0.2622, 0.7873, 0.6441], ["O", 0.7675, 0.4158, 0.5253], ["O", 0.9758, 0.2878, 0.8369], ["O", 0.399, 0.2264, 0.5485], ["H", 0.395, 0.0661, 0.3211], ["H", 0.6181, 0.8103, 0.2109], ["H", 0.372, 0.4433, 0.185], ["H", 0.978, 0.7759, 0.1946], ["H", 0.7634, 0.3379, 0.8929], ["H", 0.736, 0.9675, 0.9055], ["H", 0.5076, 0.7177, 0.8774], ["H", 0.1541, 0.0803, 0.8683]]}, "definitions": "The barrier for holes is the channel's valence edge less the insulator's, and that for electrons is the insulator's conduction edge less the channel's. By our own rule, the glass's valence edge passes over one filled level for every 20 anions, which in oxides usually puts it 0.2 to 0.7 eV under the highest, and with nitrogen can put it further. Its conduction edge passes over up to as many empty levels that are spread over fewer than ten atoms.", "run_times": ["r²SCAN and HSE06 on the channel in our DFT code, 2 runs (3 to 12 atoms): 22 to 28 s each on 16 vCPUs (AMD EPYC, Intel Xeon).", "melt, quench and vibrations of the glass with PET-MAD, 6 runs (114 atoms): 1,766 to 1,977 s each on 4 vCPUs (AMD EPYC).", "r²SCAN relaxation of the glass in our DFT code, 6 runs (114 atoms): 134 to 541 s each on 16 vCPUs (AMD EPYC, Intel Xeon).", "levels of the glass in our DFT code, once with HSE06 and twice with dielectric-dependent PBE0, 6 runs (114 atoms): 305 to 503 s each on 16 vCPUs (AMD EPYC, Intel Xeon).", "melt and quench of the film with PET-MAD, 16 runs (126 atoms): 1,915 to 2,377 s each on 4 vCPUs (AMD EPYC).", "relaxation of the sheet on the film with PET-MAD and D3, 16 runs (162 atoms): 507 to 675 s each on 4 vCPUs (AMD EPYC).", "r²SCAN+rVV10 relaxation of the stack in our DFT code, 16 runs (162 atoms): 67 to 186 s each on 16 vCPUs (AMD EPYC, Intel Xeon)."]}